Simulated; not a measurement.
{"formula": "Li5Fe2(CO3)2(PO4)2", "space_group": "P1", "property": "band gap", "method": {"name": "HSE06, without phonons or spin–orbit coupling", "program": "dft", "known_error": "In our tests on 44 magnetic insulators of 3d metals, HSE06 missed the measured gap, mostly an edge of absorption, by 0.7 eV on average, and was usually too wide."}, "notes": ["Whether the gap is direct is judged in the zone of the magnetic cell, which is twice as large as the crystal's primitive cell and folds its bands.", "The remaining notes are on the crystal's structure and ground state.", "r²SCAN+U can choose the wrong magnetic order, or give one to a crystal that really has none."], "values": {"band_gap_eV": 1.14, "gap_type": "indirect", "least_direct_gap_eV": 1.22, "sizes_of_the_largest_moments_within_atomic_spheres_μB": {"Fe": 4.04}}, "structure": {"cell": {"a": 5.007, "b": 6.312, "c": 8.422, "alpha": 94.47, "beta": 94.69, "gamma": 94.29}, "sites": [["Li", "1a", 0, 0, 0], ["Li", "1a", 0.05, 0.6891, 0.6537], ["Li", "1a", 0.542, 0.8925, 0.4985], ["Li", "1a", 0.596, 0.4028, 0.5377], ["Li", "1a", 0.8945, 0.4636, 0.9907], ["Fe", "1a", 0.073, 0.188, 0.4057], ["Fe", "1a", 0.453, 0.7001, 0.093], ["C", "1a", 0.0123, 0.2034, 0.6987], ["C", "1a", 0.5746, 0.7105, 0.7969], ["P", "1a", 0.5425, 0.203, 0.1724], ["P", "1a", 0.9732, 0.6845, 0.336], ["O", "1a", -0.0046, 0.4995, 0.4477], ["O", "1a", 0.079, 0.6245, 0.1764], ["O", "1a", 0.1477, 0.8768, 0.4311], ["O", "1a", 0.243, 0.2368, 0.6436], ["O", "1a", 0.3272, 0.6995, 0.8227], ["O", "1a", 0.3709, 0.0109, 0.0889], ["O", "1a", 0.434, 0.2586, 0.3376], ["O", "1a", 0.5436, 0.3909, 0.0702], ["O", "1a", 0.6506, 0.6876, 0.6542], ["O", "1a", 0.6815, 0.7411, 0.32], ["O", "1a", 0.7562, 0.7401, 0.917], ["O", "1a", 0.8126, 0.1525, 0.5855], ["O", "1a", 0.8403, 0.1464, 0.2037], ["O", "1a", 0.9714, 0.2196, 0.8437]], "relaxed_in": "r²SCAN+U (U = 2.5 eV on Fe)", "starting_structure": "a calculated one from the Alexandria database"}, "ground_state": {"method": "r²SCAN+U", "program": "dft", "energy_above_hull_meV_per_atom": 39, "band_gap_eV": 0.68, "magnetic_order": "antiferromagnetic"}, "run_times": {"this_property": ["HSE06 single point with band energies, 2 runs (50 atoms, 16 k-points, bands at 4 k-points, spin-polarised): 4.5 to 4.8 min each on 32 vCPUs (Intel Xeon).", "PBEsol+U single point, 2 runs (50 atoms, 6 k-points, spin-polarised): 29 to 65 s each on 4 vCPUs (Intel Xeon).", "PBEsol+U search for the lowest filling of the orbitals (50 atoms, 6 k-points, spin-polarised, light settings): 64 s on 4 vCPUs (Intel Xeon).", "Together these used 5.1 vCPU-hours."]}}